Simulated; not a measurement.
{"series": "Ions by the loss of NH2 from Te(NH2)X, in the gas", "what_changes": "the ligand X", "about": "These values are gathered from the members' own records, and the series may have further members that aren't given here. A pair of members is compared in the methods that have both. The methods disagree on it if two put it in opposite orders, each by more than any stated margin, and it's otherwise too close to tell if one is within that margin. Signs are counted likewise. A percentage is null where the mean size is within the margin. Agreement between methods doesn't show that they're right.", "quantities": [{"quantity": "the threshold at 0 K of dissociative attachment, with the electron on what is lost, in eV", "methods_and_checks": ["A threshold is the least energy that an electron has to bring for the parts at rest, with no barrier or resonance calculated, and a negative one means that the step gives out energy. Single points in PySCF, in a triple-zeta basis with diffuse functions (quadruple zeta for CCSD(T)), on ωB97X-D3(BJ) structures, with a shared spin–orbit shift and, unless the value is vertical, zero-point energy. A member may never have been made. Each ion has the lowest form that any start reached. Other isomers weren't searched for, and may lie lower. Thresholds of attachment aren't checked against measurements."], "members": [{"member": "e⁻ + TeCl(NH2) → TeCl + NH2⁻ (X = Cl)", "ωB97M-V": 1.66, "PBE0-D3(BJ)": 1.78, "r²SCAN-D4": 1.7, "B2GP-PLYP-D3(BJ)": 1.67, "CCSD(T)": 1.63}, {"member": "e⁻ + TeBr(NH2) → TeBr + NH2⁻ (X = Br)", "ωB97M-V": 1.6, "PBE0-D3(BJ)": 1.72, "r²SCAN-D4": 1.64, "B2GP-PLYP-D3(BJ)": 1.61, "CCSD(T)": 1.57}, {"member": "e⁻ + Te(NH2)2 → Te(NH2) + NH2⁻ (X = NH2, amido)", "ωB97M-V": 1.62, "PBE0-D3(BJ)": 1.7, "r²SCAN-D4": 1.6, "B2GP-PLYP-D3(BJ)": 1.61, "CCSD(T)": 1.6}, {"member": "e⁻ + Te(NH2)(NHtBu) → Te(NHtBu) + NH2⁻ (X = NHtBu, tert-butylamido)", "ωB97M-V": 1.57, "PBE0-D3(BJ)": 1.64, "r²SCAN-D4": 1.52, "B2GP-PLYP-D3(BJ)": 1.54, "CCSD(T)": 1.55}, {"member": "e⁻ + Te(NH2)(NEtMe) → Te(NEtMe) + NH2⁻ (X = NEtMe, ethylmethylamido)", "ωB97M-V": 1.54, "PBE0-D3(BJ)": 1.59, "r²SCAN-D4": 1.46, "B2GP-PLYP-D3(BJ)": 1.49, "CCSD(T)": 1.51}, {"member": "e⁻ + Te(NH2)(NEt2) → Te(NEt2) + NH2⁻ (X = NEt2, diethylamido)", "ωB97M-V": 1.52, "PBE0-D3(BJ)": 1.57, "r²SCAN-D4": 1.44, "B2GP-PLYP-D3(BJ)": 1.46, "CCSD(T)": 1.48}, {"member": "e⁻ + Te(NH2)(OtBu) → Te(OtBu) + NH2⁻ (X = OtBu, tert-butoxo)", "ωB97M-V": 1.72, "PBE0-D3(BJ)": 1.81, "r²SCAN-D4": 1.71, "B2GP-PLYP-D3(BJ)": 1.71, "CCSD(T)": 1.69}], "agreement": {"margin": 0.05, "all methods": {"on_each_member's_sign": {"agree": 7, "disagree": 0}, "on_each_pair's_order": {"agree": 13, "disagree": 0, "too_close_to_tell": 8}}, "PBE0-D3(BJ) against ωB97M-V": {"on_each_member's_sign": {"agree": 7, "disagree": 0}, "on_each_pair's_order": {"agree": 13, "disagree": 0, "too_close_to_tell": 8}, "mean_difference": 0.0829, "mean_absolute_difference_as_percent_of_the_mean_size": 5.2, "mean_absolute_difference_in_changes_between_members_as_percent_of_their_mean_size": 41.6}, "r²SCAN-D4 against ωB97M-V": {"on_each_member's_sign": {"agree": 7, "disagree": 0}, "on_each_pair's_order": {"agree": 13, "disagree": 0, "too_close_to_tell": 8}, "mean_difference": -0.0229, "mean_absolute_difference_as_percent_of_the_mean_size": 2.8, "mean_absolute_difference_in_changes_between_members_as_percent_of_their_mean_size": 71.9}, "B2GP-PLYP-D3(BJ) against ωB97M-V": {"on_each_member's_sign": {"agree": 7, "disagree": 0}, "on_each_pair's_order": {"agree": 13, "disagree": 0, "too_close_to_tell": 8}, "mean_difference": -0.02, "mean_absolute_difference_as_percent_of_the_mean_size": 1.6, "mean_absolute_difference_in_changes_between_members_as_percent_of_their_mean_size": 39.3}, "CCSD(T) against ωB97M-V": {"on_each_member's_sign": {"agree": 7, "disagree": 0}, "on_each_pair's_order": {"agree": 14, "disagree": 0, "too_close_to_tell": 7}, "mean_difference": -0.0286, "mean_absolute_difference_as_percent_of_the_mean_size": 1.8, "mean_absolute_difference_in_changes_between_members_as_percent_of_their_mean_size": 9.0}}}, {"quantity": "the threshold at 0 K of dissociative ionisation, in eV", "methods_and_checks": ["A threshold is the least energy that an electron has to bring for the parts at rest, with no barrier or resonance calculated, and a negative one means that the step gives out energy. Single points in PySCF, in a triple-zeta basis with diffuse functions (quadruple zeta for CCSD(T)), on ωB97X-D3(BJ) structures, with a shared spin–orbit shift and, unless the value is vertical, zero-point energy. A member may never have been made. Each ion has the lowest form that any start reached. Other isomers weren't searched for, and may lie lower. The check that follows covers only the members that are marked as within it. On 16 measured thresholds of dissociative ionisation (of halomethanes, three hydrides and three carbonyls), ωB97M-V is off by a mean of 0.25 eV (2.1%), which passes the limit of 3% that was set beforehand, as do its trends."], "members": [{"member": "e⁻ + TeCl(NH2) → TeCl⁺ + NH2 + 2 e⁻ (X = Cl)", "ωB97M-V": 11.22, "PBE0-D3(BJ)": 11.16, "r²SCAN-D4": 11.01, "B2GP-PLYP-D3(BJ)": 11.13, "CCSD(T)": 11.2}, {"member": "e⁻ + TeBr(NH2) → TeBr⁺ + NH2 + 2 e⁻ (X = Br)", "ωB97M-V": 10.99, "PBE0-D3(BJ)": 10.91, "r²SCAN-D4": 10.76, "B2GP-PLYP-D3(BJ)": 10.88, "CCSD(T)": 10.97}, {"member": "e⁻ + Te(NH2)2 → Te(NH2)⁺ + NH2 + 2 e⁻ (X = NH2, amido)", "note": "The methods disagree on the spin of Te(NH2)⁺: the singlet is lower in ωB97M-V, by up to 0.02 eV. The relaxed Te(NH2)⁺ is taken as the triplet in every method.", "ωB97M-V": 10.44, "PBE0-D3(BJ)": 10.36, "r²SCAN-D4": 10.2, "B2GP-PLYP-D3(BJ)": 10.34, "CCSD(T)": 10.46}, {"member": "e⁻ + Te(NH2)(NHtBu) → Te(NHtBu)⁺ + NH2 + 2 e⁻ (X = NHtBu, tert-butylamido)", "note": "The triplet of Te(NHtBu)⁺ lies too close to its singlet to be sure of its spin. In ωB97M-V, Te(NHtBu)⁺ is a mixture of spins (⟨S²⟩ is 0.35, against 0.00 for a pure singlet), and no energy is corrected for that.", "ωB97M-V": 9.76, "PBE0-D3(BJ)": 9.64, "r²SCAN-D4": 9.47, "B2GP-PLYP-D3(BJ)": 9.61, "CCSD(T)": 9.67}, {"member": "e⁻ + Te(NH2)(NEtMe) → Te(NEtMe)⁺ + NH2 + 2 e⁻ (X = NEtMe, ethylmethylamido)", "note": "The triplet of Te(NEtMe)⁺ lies too close to its singlet to be sure of its spin. In ωB97M-V, Te(NEtMe)⁺ is a mixture of spins (⟨S²⟩ is 0.25, against 0.00 for a pure singlet), and no energy is corrected for that.", "ωB97M-V": 9.62, "PBE0-D3(BJ)": 9.49, "r²SCAN-D4": 9.31, "B2GP-PLYP-D3(BJ)": 9.45, "CCSD(T)": 9.49}, {"member": "e⁻ + Te(NH2)(NEt2) → Te(NEt2)⁺ + NH2 + 2 e⁻ (X = NEt2, diethylamido)", "note": "The triplet of Te(NEt2)⁺ lies too close to its singlet to be sure of its spin. In ωB97M-V, Te(NEt2)⁺ is a mixture of spins (⟨S²⟩ is 0.25, against 0.00 for a pure singlet), and no energy is corrected for that.", "ωB97M-V": 9.52, "PBE0-D3(BJ)": 9.37, "r²SCAN-D4": 9.19, "B2GP-PLYP-D3(BJ)": 9.35, "CCSD(T)": 9.4}, {"member": "e⁻ + Te(NH2)(OtBu) → Te(OtBu)⁺ + NH2 + 2 e⁻ (X = OtBu, tert-butoxo)", "ωB97M-V": 10.35, "PBE0-D3(BJ)": 10.23, "r²SCAN-D4": 10.04, "B2GP-PLYP-D3(BJ)": 10.19, "CCSD(T)": 10.35}], "agreement": {"margin": 0.05, "all methods": {"on_each_member's_sign": {"agree": 7, "disagree": 0}, "on_each_pair's_order": {"agree": 21, "disagree": 0}}, "PBE0-D3(BJ) against ωB97M-V": {"on_each_member's_sign": {"agree": 7, "disagree": 0}, "on_each_pair's_order": {"agree": 21, "disagree": 0}, "mean_difference": -0.106, "mean_absolute_difference_as_percent_of_the_mean_size": 1.0, "mean_absolute_difference_in_changes_between_members_as_percent_of_their_mean_size": 4.8}, "r²SCAN-D4 against ωB97M-V": {"on_each_member's_sign": {"agree": 7, "disagree": 0}, "on_each_pair's_order": {"agree": 21, "disagree": 0}, "mean_difference": -0.274, "mean_absolute_difference_as_percent_of_the_mean_size": 2.7, "mean_absolute_difference_in_changes_between_members_as_percent_of_their_mean_size": 6.9}, "B2GP-PLYP-D3(BJ) against ωB97M-V": {"on_each_member's_sign": {"agree": 7, "disagree": 0}, "on_each_pair's_order": {"agree": 21, "disagree": 0}, "mean_difference": -0.136, "mean_absolute_difference_as_percent_of_the_mean_size": 1.3, "mean_absolute_difference_in_changes_between_members_as_percent_of_their_mean_size": 5.0}, "CCSD(T) against ωB97M-V": {"on_each_member's_sign": {"agree": 7, "disagree": 0}, "on_each_pair's_order": {"agree": 21, "disagree": 0}, "mean_difference": -0.0514, "mean_absolute_difference_as_percent_of_the_mean_size": 0.6, "mean_absolute_difference_in_changes_between_members_as_percent_of_their_mean_size": 8.9}}}, {"quantity": "the threshold at 0 K of dissociative attachment, with the electron on what remains, in eV", "methods_and_checks": ["A threshold is the least energy that an electron has to bring for the parts at rest, with no barrier or resonance calculated, and a negative one means that the step gives out energy. Single points in PySCF, in a triple-zeta basis with diffuse functions (quadruple zeta for CCSD(T)), on ωB97X-D3(BJ) structures, with a shared spin–orbit shift and, unless the value is vertical, zero-point energy. A member may never have been made. Each ion has the lowest form that any start reached. Other isomers weren't searched for, and may lie lower. Thresholds of attachment aren't checked against measurements."], "members": [{"member": "e⁻ + TeCl(NH2) → TeCl⁻ + NH2 (X = Cl)", "ωB97M-V": 0.03, "PBE0-D3(BJ)": 0.06, "r²SCAN-D4": -0.01, "B2GP-PLYP-D3(BJ)": 0.05, "CCSD(T)": 0.03}, {"member": "e⁻ + TeBr(NH2) → TeBr⁻ + NH2 (X = Br)", "ωB97M-V": -0.05, "PBE0-D3(BJ)": -0.01, "r²SCAN-D4": -0.08, "B2GP-PLYP-D3(BJ)": -0.03, "CCSD(T)": -0.06}, {"member": "e⁻ + Te(NH2)2 → Te(NH2)⁻ + NH2 (X = NH2, amido)", "ωB97M-V": 0.75, "PBE0-D3(BJ)": 0.74, "r²SCAN-D4": 0.63, "B2GP-PLYP-D3(BJ)": 0.74, "CCSD(T)": 0.72}, {"member": "e⁻ + Te(NH2)(NHtBu) → Te(NHtBu)⁻ + NH2 (X = NHtBu, tert-butylamido)", "ωB97M-V": 0.67, "PBE0-D3(BJ)": 0.67, "r²SCAN-D4": 0.55, "B2GP-PLYP-D3(BJ)": 0.67, "CCSD(T)": 0.63}, {"member": "e⁻ + Te(NH2)(NEtMe) → Te(NEtMe)⁻ + NH2 (X = NEtMe, ethylmethylamido)", "ωB97M-V": 0.57, "PBE0-D3(BJ)": 0.57, "r²SCAN-D4": 0.44, "B2GP-PLYP-D3(BJ)": 0.57, "CCSD(T)": 0.53}, {"member": "e⁻ + Te(NH2)(NEt2) → Te(NEt2)⁻ + NH2 (X = NEt2, diethylamido)", "ωB97M-V": 0.53, "PBE0-D3(BJ)": 0.53, "r²SCAN-D4": 0.4, "B2GP-PLYP-D3(BJ)": 0.53, "CCSD(T)": 0.49}, {"member": "e⁻ + Te(NH2)(OtBu) → Te(OtBu)⁻ + NH2 (X = OtBu, tert-butoxo)", "ωB97M-V": 0.56, "PBE0-D3(BJ)": 0.58, "r²SCAN-D4": 0.48, "B2GP-PLYP-D3(BJ)": 0.58, "CCSD(T)": 0.55}], "agreement": {"margin": 0.05, "all methods": {"on_each_member's_sign": {"agree": 5, "disagree": 0, "too_close_to_tell": 2}, "on_each_pair's_order": {"agree": 18, "disagree": 0, "too_close_to_tell": 3}}, "PBE0-D3(BJ) against ωB97M-V": {"on_each_member's_sign": {"agree": 5, "disagree": 0, "too_close_to_tell": 2}, "on_each_pair's_order": {"agree": 18, "disagree": 0, "too_close_to_tell": 3}, "mean_difference": 0.0114, "mean_absolute_difference_as_percent_of_the_mean_size": 3.2, "mean_absolute_difference_in_changes_between_members_as_percent_of_their_mean_size": 6.2}, "r²SCAN-D4 against ωB97M-V": {"on_each_member's_sign": {"agree": 5, "disagree": 0, "too_close_to_tell": 2}, "on_each_pair's_order": {"agree": 18, "disagree": 0, "too_close_to_tell": 3}, "mean_difference": -0.0929, "mean_absolute_difference_as_percent_of_the_mean_size": 20.6, "mean_absolute_difference_in_changes_between_members_as_percent_of_their_mean_size": 14.0}, "B2GP-PLYP-D3(BJ) against ωB97M-V": {"on_each_member's_sign": {"agree": 5, "disagree": 0, "too_close_to_tell": 2}, "on_each_pair's_order": {"agree": 18, "disagree": 0, "too_close_to_tell": 3}, "mean_difference": 0.00714, "mean_absolute_difference_as_percent_of_the_mean_size": 2.2, "mean_absolute_difference_in_changes_between_members_as_percent_of_their_mean_size": 4.0}, "CCSD(T) against ωB97M-V": {"on_each_member's_sign": {"agree": 5, "disagree": 0, "too_close_to_tell": 2}, "on_each_pair's_order": {"agree": 18, "disagree": 0, "too_close_to_tell": 3}, "mean_difference": -0.0243, "mean_absolute_difference_as_percent_of_the_mean_size": 5.4, "mean_absolute_difference_in_changes_between_members_as_percent_of_their_mean_size": 5.6}}}]}